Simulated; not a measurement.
{"formula": "RhSbS", "space_group": "P2_13", "property": "quasiparticle band gap", "method": {"name": "G₀W₀ from r²SCAN with our DFT code's correction for the incomplete basis, without phonons or spin–orbit coupling, but for the values that name the coupling", "program": "Our DFT code, with the basis correction from", "known_error": "In our tests on 13 compounds of Ru, Pd, Os, Ir or Pt, G₀W₀ from r²SCAN with the basis correction and the self-energy's diagonal alone missed 8 measured band gaps by 0.1 eV on average (by 13% in the median) and by 0.3 at worst, and was too wide in 5 and too narrow in 3. It lay from 0.12 eV below to 0.54 eV above the 5 measured optical gaps, which excitons can lower, and differed from them by 10% in the median. Spin–orbit coupling was included in those tests. No compound of Rh was in those tests."}, "notes": ["For the gap with spin–orbit coupling, each band edge is moved as the coupling moves it in r²SCAN.", "Coordinates of k are in the reciprocal axes of the conventional cell."], "caution": "The crystal's structure or ground state is in some doubt; see the notes after the results.", "structure": {"cell": {"a": 6.07}, "sites": [["Rh", "4a", 0.261, 0.261, 0.261], ["Sb", "4a", 0.6296, 0.6296, 0.6296], ["S", "4a", 0.8674, 0.8674, 0.8674]], "relaxed_in": "r²SCAN", "starting_structure": "a calculated one from the Materials Project"}, "values": {"band_gap_eV": 1.35, "gap_type": "indirect", "valence_top_at": "near k = (0.38, 0.35, 0)", "conduction_bottom_at": "near k = (0.2, 0, 0)", "least_direct_gap_eV": 1.64, "least_direct_gap_at": "near k = (0.32, 0.28, 0.01)", "numerical_error_eV": 0.25, "quasiparticle_weight_at_valence_top": 0.76, "quasiparticle_weight_at_conduction_bottom": 0.75, "gap_between_the_same_states_in_r²SCAN_eV": 1.1, "gap_between_the_same_states_with_bare_exchange_eV": 5.9, "band_gap_with_spin_orbit_eV": 1.29, "least_direct_gap_with_spin_orbit_eV": 1.58}, "ground_state": {"method": "r²SCAN", "program": "our DFT code", "energy_above_hull_meV_per_atom": 0, "band_gap_eV": 1.1, "band_gap_with_spin_orbit_eV": 1.04, "magnetic_order": "none"}, "notes_on_the_results": {"notes": ["On 64 k-points, with the screening and the empty bands cut off at 100 eV, G₀W₀'s gap is an unconverged 1.63 eV between the final edge states. Extrapolating the mesh, from 32 and 64 points, changes that by 0.00 eV. Our DFT code's own correction for the incomplete basis, taken from two further runs on that finer mesh, one without it and one with it and with the program's own choice of bands and screening cutoff, changes it by −0.27 eV. An edge lies between the mesh's points, where the correction is interpolated. The numerical error is about ±0.25 eV, mostly from the basis. The basis's share of that error isn't measured for this crystal, but is taken as 40% of the correction, and at least 0.25 eV.", "The compact d levels of Rh converge very slowly with the basis in GW, so where they form a band edge, the gap rests on our DFT code's correction for that basis, and may be off by a few tenths of an eV. Its accuracy isn't established for Rh, where the error may be larger.", "As is usual, this G₀W₀ takes only the self-energy's diagonal, and linearises the quasiparticle equation. The weights Z are from the runs without the basis correction.", "Our DFT code gives the quasiparticle levels and their correction for the basis, and our own scripts extrapolate them in k-points and interpolate them onto a denser mesh of k-points.", "The remaining notes are on the crystal's structure and ground state.", "Only estimates put some other structures of this formula higher, so one may still be lower. They rest partly on a stored DFT result in VASP's r²SCAN+D3, shifted by a fit to the scale of our DFT code's r²SCAN, and partly on a structure that a learned potential relaxed, and DFT didn't."]}, "run_times": {"this_property": ["Our DFT code, G₀W₀@r²SCAN quasiparticle energies with their ground state (12 atoms, 32 k-points, 584 bands, 100 eV screening cutoff): 51 s on 4 vCPUs (AMD EPYC).", "Our DFT code, G₀W₀@r²SCAN quasiparticle energies with their ground state (12 atoms, 4×4×4 k-mesh, 584 bands, 100 eV screening cutoff): 43 s on 16 vCPUs (AMD EPYC).", "Our DFT code, r²SCAN single point with band energies, 2 runs (12 atoms, 54 k-points): 8 s (bands at 3 k-points) and 9 s (bands at 7 k-points) on 4 vCPUs (AMD EPYC).", "Our DFT code, G₀W₀@r²SCAN quasiparticle energies without the basis correction, with their ground state (12 atoms, 4×4×4 k-mesh, 584 bands, 100 eV screening cutoff): 2.0 min on 4 vCPUs (Intel Xeon).", "Our DFT code, G₀W₀@r²SCAN quasiparticle energies with the basis correction, with their ground state (12 atoms, 4×4×4 k-mesh, 383 bands, 100 eV screening cutoff): 1.9 min on 4 vCPUs (Intel Xeon).", "Our DFT code, r²SCAN+SOC single point with band energies (12 atoms, 54 k-points, with a search for the band edges over many further k-points): 16 s on 16 vCPUs (AMD EPYC).", "Together these used 36 vCPU-minutes."]}}